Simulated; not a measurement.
{"formula": "Si", "space_group": "Fd-3m", "property": "a dopant's or impurity's charge states, levels and formation energy", "of": {"defect": "Ru on Si's site"}, "series": ["Guests on Si's site in Si (Fd-3m)", "Ru on Si's site in different crystals"], "results": {"r²SCAN": {"method": {"name": "r²SCAN supercell at one k-point, searched from several starting structures in PBEsol, corrected for its size, and set against HSE06's band edges, with the energies of the states that are stable or nearly so from a larger supercell of 128 atoms at four k-points", "program": "VASP 6.6.1 for the supercells and the alignment of the band edges, and our DFT code for the host's permittivities, gap in HSE06 and competing phases, with our own scripts for the search, the relaxations and the size correction", "known_error": "As it's run here, against 33 measured levels of 4d and 5d metals on a site (21 in Si or Ge), this method was 0.18 eV off on average, or 14% of the gap (35% at worst), and mostly too high, where guessing mid-gap is 26% off. Any that it didn't find in the gap (5) count as at its edge. That passed our mark. The tests of the method as it's run here weren't blind: the calculation, and our rules for which values count, were refined after results on those cases had been seen, though nothing was fitted to them. Formation energies were checked only for 8 interstitial 3d metals in Si, and were 0.43 eV (16%) from measured ones on average, and mostly too low.", "formation_energies": "They are VASP's, all lowered by 0.05 eV, which is our DFT code's difference from it on single points at a charge of 0, each with its own elements. That is because VASP's PAW files here are lighter."}, "values": {"host_band_gap_in_HSE06_eV": 1.14, "stable_charges": [0], "further_charges_may_be_stable": true, "transition_levels": [], "formation_energy_with_fermi_level_at_valence_band_top_eV": {"0": 2.64, "-1": 3.87, "-2": 5.34}, "formation_energy_with_fermi_level_in_mid_gap_eV": 2.64, "growth_for_these_energies": {"favours_the_defect": "most", "chemical_potentials_from_elements_at_0_K_eV": {"Ru": -1.7, "Si": 0.0}, "in_equilibrium_with": ["solid RuSi₂ from the Materials Project"]}}, "bader_charges": {"method": "Bader's partition of r²SCAN's density in our DFT code, on VASP's structures and spins, in units of e. They are usually much smaller than formal charges.", "doubt": "For this defect, or for many in silicon, our DFT code warned of the partition, or left some electrons in basins without a nucleus. So all these charges may be far off.", "by_the_cell's_charge": {"0": {"guest": -1.26, "atom_that_it_replaces": 0.0, "nearest_neighbours": [{"element": "Si", "count": 4, "mean_charge": 0.39, "in_the_perfect_crystal": 0.0}]}}}, "second_code": {"method": "Our DFT code repeated the stable states in r²SCAN as single points on VASP's structures and spins, with its own PAW files and its own energies of the elements. It then searched each for a lower electronic state, with the spin free and the atoms held. The structures, the band edges, any change in a larger supercell and any hydrogen-like estimate are taken from the first calculation, so those aren't checked.", "formation_energy_from_the_elements_in_mid_gap": {"VASP_eV": 0.99, "dft_eV": 0.94, "difference_as_percent": -4.9}, "search_by_charge": {"0": "It found no state more than 0.05 eV lower."}}}, "HSE06": {"method": {"name": "HSE06 supercell at one k-point, with the atoms relaxed from where r²SCAN left them after a search in PBEsol, and corrected for its size, with r²SCAN's changes of energy in a larger supercell of 128 atoms at four k-points", "program": "Our DFT code, after the semilocal runs in VASP 6.6.1, with our own scripts for the search, the relaxations and the size correction", "known_error": "As it's run here, against 33 measured levels of 4d and 5d metals on a site (21 in Si or Ge), this method was 0.12 eV off on average, or 10% of the gap (32% at worst), and mostly too high, where guessing mid-gap is 26% off. Any that it didn't find in the gap (6) count as at its edge. That passed our mark. The tests of the method as it's run here weren't blind: the calculation, and our rules for which values count, were refined after results on those cases had been seen, though nothing was fitted to them."}, "values": {"host_band_gap_eV": 1.14, "stable_charges": [0], "further_charges_may_be_stable": true, "transition_levels": []}}, "DD-RSH-CAM": {"method": {"name": "DD-RSH-CAM supercell at one k-point, with the atoms relaxed from where r²SCAN left them after a search in PBEsol, and corrected for its size, with r²SCAN's changes of energy in a larger supercell of 128 atoms at four k-points", "program": "Our DFT code, after the semilocal runs in VASP 6.6.1, with our own scripts for the search, the relaxations and the size correction", "known_error": "As it's run here, against 31 measured levels of 4d and 5d metals on a site (21 in Si or Ge), this method was 0.17 eV off on average, or 13% of the gap (32% at worst), and mostly too high, where guessing mid-gap is 25% off. Any that it didn't find in the gap (6) count as at its edge. That passed our mark. It gave no value for 2 more. The tests of the method as it's run here weren't blind: the calculation, and our rules for which values count, were refined after results on those cases had been seen, though nothing was fitted to them."}, "values": {"host_band_gap_eV": 1.09, "stable_charges": [0], "further_charges_may_be_stable": true, "transition_levels": []}}}, "agreement": "The functionals r²SCAN, HSE06 and DD-RSH-CAM agree that this defect stays neutral, with no donor or acceptor level. Further charges may be stable in each. These results aren't independent: the hybrids start from r²SCAN's structures and spins, or from each other's, and try no other charge, and r²SCAN takes HSE06's band edges.", "formation_energy_from_the_elements_in_mid_gap": {"about": "The guest comes from its element at 0 K, and any atom that it replaces returns to its own, so no compound limits their chemical potentials. The Fermi level is in the middle of HSE06's gap, and each method has its own lowest charge there. The elements have r²SCAN's structures and magnetic orders in each method, but for weak moments and moves worth under 0.05 eV, and any change that r²SCAN found in a larger supercell is added in each. Unless it's noted otherwise, the r²SCAN and rev-vdW-DF2 values are VASP's, shifted by our DFT code's difference from it on single points in r²SCAN. The HSE06 value comes from the same code and supercells as its levels, with no dispersion forces. The rev-vdW-DF2 value comes from single points in VASP on r²SCAN's structures and spins, at each charge within 0.5 eV of the lowest in r²SCAN. HSE06's and rev-vdW-DF2's formation energies haven't been checked against measurements. HSE06's value rests on elemental Ru, and a hybrid is poorly suited to a metal with partly filled d bands.", "r²SCAN": {"program": "VASP, shifted towards our DFT code", "charge": 0, "energy_eV": 0.94}, "HSE06": {"program": "our DFT code", "charge": 0, "energy_eV": 0.91, "by_charge_with_fermi_level_at_valence_band_top_eV": {"0": 0.91}}, "rev-vdW-DF2": {"program": "VASP, shifted towards our DFT code", "charge": 0, "energy_eV": 1.08}, "agreement": {"on_the_sign": "they agree", "spread_eV": 0.17, "spread_as_percent_of_the_mean_size": 17}}, "explaining_quantities": {"about": "These are for the first supercell, and the charges that came out stable, except those whose energy is only an estimate. Each functional relaxes from the last one's structure, and stops once it's predicted to gain under 8 meV more (16 in r²SCAN, after its first step), so distances may be a few hundredths of an Å off its own minimum, or still the last one's. One k-point can split bonds that should be equal, by as much as 6% for a soft centre in a narrow gap, and so a splitting of that size doesn't show a real distortion. A guest's move off its site may be false too. Orbitals are Kohn–Sham ones at the supercell's one k-point, which misses the band edges, and count from that functional's own valence-band top with no correction for the cell's charge, so they aren't transition levels. The nearest atoms needn't all be bonded.", "host_band_edges_on_r²SCAN's_structure_with_the_mean_potentials_aligned": {"r²SCAN": {"valence_band_top_eV": 0.0, "conduction_band_bottom_eV": 0.79}, "HSE06": {"valence_band_top_eV": -0.26, "conduction_band_bottom_eV": 0.88}}, "host_static_permittivity_in_r²SCAN_principal_values": [11.7, 11.7, 11.7], "r²SCAN": {"moments_and_shares": "within VASP's atomic spheres", "nearest_atoms_of_the_replaced_atom_Å": {"Si": [2.35, 2.35, 2.36, 2.36]}, "by_charge": {"0": {"nearest_atoms_Å": {"Si": [2.32, 2.32, 2.33, 2.33]}, "guest_off_its_site_Å": 0.04, "largest_move_of_a_host_atom_Å": 0.06, "the_cell's_moment_μB": 0, "highest_filled_orbital": {"eV": -0.32, "percent_on_the_guest": 5}, "lowest_empty_orbital": {"eV": 0.86, "percent_on_the_guest": 53}}}}, "HSE06": {"moments_and_shares": "Hirshfeld's and Voronoi's, in our DFT code", "nearest_atoms_of_the_replaced_atom_Å": {"Si": [2.35, 2.35, 2.36, 2.36]}, "by_charge": {"0": {"nearest_atoms_Å": {"Si": [2.31, 2.31, 2.32, 2.32]}, "guest_off_its_site_Å": 0.05, "largest_move_of_a_host_atom_Å": 0.08, "the_cell's_moment_μB": 0, "highest_filled_orbital": {"eV": -0.38, "percent_on_the_guest": 2}, "lowest_empty_orbital": {"eV": 1.25, "percent_on_the_guest": 26}}}}, "DD-RSH-CAM": {"moments_and_shares": "Hirshfeld's and Voronoi's, in our DFT code", "nearest_atoms_of_the_replaced_atom_Å": {"Si": [2.35, 2.35, 2.36, 2.36]}, "by_charge": {"0": {"nearest_atoms_Å": {"Si": [2.3, 2.3, 2.31, 2.31]}, "guest_off_its_site_Å": 0.06, "largest_move_of_a_host_atom_Å": 0.09, "the_cell's_moment_μB": 0, "highest_filled_orbital": {"eV": -0.37, "percent_on_the_guest": 2}, "lowest_empty_orbital": {"eV": 1.23, "percent_on_the_guest": 24}}}}}, "structure": {"host": {"relaxed_in": "r²SCAN", "relaxed_by": "our DFT code", "origin_choice": 2, "cell": {"a": 5.444}, "sites": [["Si", "8a", 0.125, 0.125, 0.125]], "starting_structure": "a measured one from the Crystallography Open Database"}, "defect_in_r²SCAN": {"supercell_vectors_Å": [[8.167, -8.167, 0.0], [8.167, 0.0, 8.167], [0.0, -8.167, 8.167]], "the_16_nearest_atoms_from_the_guest_by_charge_Å": {"0": [["Si", -1.35, 1.36, 1.31], ["Si", 1.36, -1.35, 1.31], ["Si", -1.33, -1.33, -1.38], ["Si", 1.33, 1.33, -1.38], ["Si", -0.01, -2.73, 2.68], ["Si", -2.73, -0.01, 2.68], ["Si", 2.73, 0.02, 2.68], ["Si", 0.02, 2.73, 2.68], ["Si", -2.72, -2.72, -0.06], ["Si", 2.72, 2.72, -0.06], ["Si", -2.72, 2.73, -0.06], ["Si", 2.73, -2.72, -0.06], ["Si", -2.71, 0.01, -2.76], ["Si", -0.01, 2.71, -2.76], ["Si", 0.02, -2.71, -2.76], ["Si", 2.71, -0.01, -2.76]]}}}, "notes": {"on all the methods": ["Charges from 0 to −4 were calculated, in a supercell of 54 atoms whose images lie 11.5 Å apart. There, at one mean-value k-point, away from Γ, VASP relaxed 36 defect structures with PBEsol, and then, with r²SCAN, the best at each charge that the defect held. A relaxation stops, often at its first step in the second functional, once it is predicted to gain under 4 meV more in the first or 8 meV in the second (16 after its first step), and that gain is counted. One that runs out of steps may have up to 50 meV left. The size correction (after Kumagai and Oba) uses a static permittivity of 11.7. Of the structures in PBEsol, 20 began from random distortions, at charges of 0, −1 and −2. Where PBEsol left other forms near the best there, the lowest few were relaxed in r²SCAN too. That stage found no clearly lower state that is counted.", "Only the nearest neighbours are listed, so longer bonds may be left out.", "Every value leaves out spin–orbit coupling, which in r²SCAN narrows the host's gap by 0.02 eV (2%).", "The host was relaxed with its symmetry kept. On a coarser k-mesh that both codes took, VASP's gap with the supercell's PAW files differs from our DFT code's in HSE06 by +0.010 eV (+0.9%), and in DD-RSH-CAM by +0.034 eV (+3.1%).", "DD-RSH-CAM's share of exact exchange comes from the electronic permittivity in r²SCAN, and wasn't made self-consistent. Fitted to the screening in the random-phase approximation on r²SCAN's bands, its inverse range is 1.23 Å⁻¹.", "The search can still miss a lower structure. In 91 settled defects of a random sample, twelve further random starting structures at each charge that they held lowered the least energy at some Fermi level by over 0.1 eV in 11, in r²SCAN's first supercell. The median of those falls was 0.4 eV (17% of the gap), and the largest 1.9 eV. Counting unstable charges too, 27 of 424 states fell by over 0.1 eV. This record's values include no such further random structures.", "To scale any error here, 0.1 eV is 8.8% of this crystal's gap in HSE06. The tests and other runs of ours that the methods' notes cite mostly used earlier builds of the programs."], "on r²SCAN": ["Aligned by the mean electrostatic potential, HSE06's valence-band top lies 0.26 eV below r²SCAN's, and its conduction-band bottom 0.09 eV above r²SCAN's, whose gap is 0.79 eV with the supercell's settings. Unless it is said below, a deep level stays put while those edges move, so its depth changes by that edge's shift.", "With r²SCAN, VASP also relaxed the states that are stable or nearly so in a larger supercell, of 128 atoms whose images lie 15.4 Å apart, and corrected them likewise. That changed their energies by +0.06 eV at 0 and +0.23 eV at −1. In that cell they and the perfect crystal were last relaxed with four k-points in place of one, which by itself changed their energies by up to 0.12 eV. The results include those changes, while the structures are the first cell's. Any other charge takes the change of the nearest one that was repeated. Counting from the valence-band top, the first cell alone gave (0/−1) at 1.07 eV.", "The defect is neutral at every Fermi level, with no level in the gap. No negative state was found to be stable in the gap (though the crossing (0/−1) lies only 0.09 eV inside the conduction band).", "At a charge of 0, it has 4 Si at 2.33 Å, where Si had 4 Si at 2.36 Å.", "Where Ru has a partly filled d or f shell, its levels are less sure, since r²SCAN misplaces such a shell. No run was made at a positive charge, since the search stops where PBEsol shows no level of the defect's own for more holes, so such a state isn't ruled out.", "The chemical potentials rest on energies at 0 K in r²SCAN, by our DFT code, of the elements, the host and any competing phases, each relaxed within its symmetry and searched for lower magnetic states in small cells. Those phases were picked from lists of known and predicted crystals by earlier calculations and learned potentials' estimates, so one may have been missed. Unmeasured cells that seem to be only the host with a little of the guest weren't counted.", "The potentials depend on a compound of which our lists have no measured structure. If it isn't really so stable, the defect would usually cost less."], "on HSE06": ["Our DFT code then relaxed the perfect cell and three of the defect's structures in HSE06, on the same lattice. The perfect cell's atoms hardly moved. The valence-band top is the perfect cell's highest level, moved by HSE06's step from its k-point to the true top, and the gap of 1.1 eV is HSE06's by our DFT code.", "At each structure's end our DFT code searched for a lower electronic state, with the net spin free. The atoms were held in that search, so it can miss a state that is lower only once they have moved. For the states that count it found none more than 0.03 eV lower.", "With r²SCAN, VASP also relaxed the states that are stable or nearly so in a larger supercell, of 128 atoms whose images lie 15.4 Å apart, and corrected them likewise. That changed their energies by +0.06 eV at 0 and +0.23 eV at −1. In that cell they and the perfect crystal were last relaxed with four k-points in place of one, which by itself changed their energies by up to 0.12 eV. HSE06 wasn't run in that cell, and its energies at those charges are given the same changes. Any other charge takes the change of the nearest one that was repeated.", "The defect is neutral at every Fermi level, with no level found in the gap. No positive state was found to be stable in the gap. No negative state was found to be stable in the gap (though the crossing (0/−1) lies only 0.02 eV inside the conduction band).", "Counting from the valence-band top, the study from r²SCAN's energies, in the same gap, has no level in the gap.", "At a charge of 0, it has 4 Si at 2.31 Å, where Si had 4 Si at 2.36 Å.", "The defect's own relaxation in HSE06 gained 0.00 eV at 0, 0.01 eV at −1 and 0.01 eV at −2.", "Where Ru has a partly filled d or f shell, its levels are less sure, since its starting structures and spins come from semilocal functionals, and a hybrid too can misplace such a shell. No run was made at a positive charge, since the search stops where PBEsol shows no level of the defect's own for more holes, so such a state isn't ruled out."], "on DD-RSH-CAM": ["Our DFT code then relaxed the perfect cell and three of the defect's structures in DD-RSH-CAM, on the same lattice. The perfect cell's atoms hardly moved. The valence-band top is the perfect cell's highest level, moved by DD-RSH-CAM's step from its k-point to the true top, and the gap of 1.1 eV is DD-RSH-CAM's by our DFT code. DD-RSH-CAM's share of exact exchange falls from 100% at short range to 8% at long range, which is the inverse of the crystal's electronic permittivity, and is half way between at 0.4 Å.", "At each structure's end our DFT code searched for a lower electronic state, with the net spin free. The atoms were held in that search, so it can miss a state that is lower only once they have moved. For the states that count it found none more than 0.03 eV lower.", "With r²SCAN, VASP also relaxed the states that are stable or nearly so in a larger supercell, of 128 atoms whose images lie 15.4 Å apart, and corrected them likewise. That changed their energies by +0.06 eV at 0 and +0.23 eV at −1. In that cell they and the perfect crystal were last relaxed with four k-points in place of one, which by itself changed their energies by up to 0.12 eV. DD-RSH-CAM wasn't run in that cell, and its energies at those charges are given the same changes. Any other charge takes the change of the nearest one that was repeated.", "The defect is neutral at every Fermi level, with no level found in the gap. No positive state was found to be stable in the gap. No negative state was found to be stable in the gap (though the crossing (0/−1) lies only 0.06 eV inside the conduction band).", "Counting from the valence-band top, the study from r²SCAN's energies, in HSE06's gap of 1.1 eV, has no level in the gap.", "At a charge of 0, it has 4 Si at 2.31 Å, where Si had 4 Si at 2.36 Å.", "The defect's own relaxation in DD-RSH-CAM gained 0.01 eV at 0, 0.01 eV at −1 and 0.01 eV at −2.", "Where Ru has a partly filled d or f shell, its levels are less sure, since its starting structures and spins come from semilocal functionals, and a hybrid too can misplace such a shell. No run was made at a positive charge, since the search stops where PBEsol shows no level of the defect's own for more holes, so such a state isn't ruled out."]}, "run_times": ["HSE06 single point, with a search for lower states, in our DFT code (54 atoms): 86 s on 8 vCPUs (AMD EPYC).", "HSE06 relaxation, with a search for lower states, in our DFT code (54 atoms): 32 s on 8 vCPUs (AMD EPYC).", "HSE06 band edges of the host in our DFT code (2 atoms): 4 s on 16 vCPUs (AMD EPYC).", "HSE06 relaxation, with a search for lower states, in our DFT code (54 atoms): 12 s on one H200.", "HSE06 relaxation, with a search for lower states, in our DFT code, 2 runs (54 atoms): 14 to 20 s each on one H100.", "DD-RSH-CAM single point, with a search for lower states, in our DFT code (54 atoms): 83 s on 8 vCPUs (AMD EPYC).", "DD-RSH-CAM relaxation, with a search for lower states, in our DFT code (54 atoms): 36 s on 8 vCPUs (AMD EPYC).", "DD-RSH-CAM band edges of the host in our DFT code (2 atoms): 6 s on 16 vCPUs (AMD EPYC).", "DD-RSH-CAM relaxation, with a search for lower states, in our DFT code, 3 runs (54 atoms): 22 to 37 s each on one H100.", "HSE06 single point of a reference in our DFT code, 2 runs (2 atoms): 9 to 35 s each on 8 vCPUs (AMD EPYC).", "r²SCAN single point, with a search for lower states, in our DFT code, 2 runs (54 atoms): 22 to 59 s each on 8 vCPUs (AMD EPYC).", "r²SCAN single point of a reference in our DFT code, 2 runs (2 atoms): 3 to 6 s each on 8 vCPUs (AMD EPYC)."]}